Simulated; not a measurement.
{"material": "amorphous In₆₄Sn₂₄Ga₁₂ oxide", "nominal_atomic_percent": {"Ga": 4.58, "In": 24.43, "O": 61.83, "Sn": 9.16}, "how_its_cells_were_made": "The learned potential PET-MAD-S 1.6 cooled 6 melts of about 101 atoms (starting temperature 3200 to 3900 K) at 71 to 230 K/ps, with its pressure corrected to DFT's, to 45% of their starting temperature, and then to 300 K in a few ps. VASP, in r²SCAN+rVV10 without spin, then relaxed each glass's atoms and volume at 0 K. Springs kept the hot anions from pairing. So fast a quench leaves more disorder than a real glass has, and the composition may really crystallise or unmix.", "cell": "Number 2 of 6. One cell's values scatter about the glass's.", "atoms_in_the_cell": {"Ga": 4, "In": 24, "O": 60, "Sn": 9}, "structure": {"method": "A learned potential's quench, last relaxed in r²SCAN+rVV10 by our DFT code.", "cubic_cell_side_angstrom": 10.743, "positions_angstrom": {"Ga": [[6.29, 10.06, 6.73], [6.74, 2.65, 5.57], [5.67, 3.1, 8.68], [1.66, 9.24, 6.02]], "In": [[1.26, 4.15, 4.16], [1.03, 6.5, 6.85], [4.43, 7.7, 4.99], [6.93, 5.85, 6.81], [8.57, 2.71, 3.05], [1.16, 3.84, 9.21], [4.11, 2.92, 3.31], [0.01, 0.59, 3.79], [1.37, 7.49, 9.87], [9.04, 7.81, 8.81], [10.16, 2.77, 6.49], [6.32, 5.22, 2.88], [4.95, 8.35, 1.77], [5.54, 6.37, 10.01], [0.72, 0.09, 8.47], [3.55, 0.99, 0.02], [8.86, 1.83, 9.13], [0.98, 8.17, 3.16], [3.91, 4.67, 7.03], [9.22, 6.13, 4.75], [6.49, 2.17, 0.87], [10.62, 5.36, 1.48], [9.61, 10.24, 0.51], [8.71, 4.81, 9.74]], "O": [[8.73, 7.12, 6.68], [9.0, 10.55, 4.54], [1.52, 0.85, 2.26], [9.71, 1.17, 1.99], [10.7, 9.11, 9.72], [3.55, 1.24, 4.58], [8.56, 2.92, 5.1], [7.86, 9.49, 7.81], [4.48, 6.64, 3.18], [2.37, 3.77, 2.44], [5.38, 8.26, 9.1], [4.63, 9.18, 6.44], [4.77, 4.35, 1.7], [10.53, 3.55, 2.73], [0.81, 2.09, 5.04], [10.58, 1.08, 10.22], [2.44, 10.63, 6.96], [10.69, 6.53, 8.59], [1.41, 6.15, 2.86], [6.71, 3.67, 7.11], [6.49, 0.79, 5.56], [2.09, 5.05, 7.86], [4.22, 1.26, 1.97], [10.09, 8.71, 1.85], [1.6, 5.68, 0.2], [7.07, 8.95, 5.32], [2.12, 2.58, 10.64], [2.41, 7.97, 8.14], [6.54, 6.67, 1.17], [0.06, 9.28, 6.94], [9.05, 6.1, 2.69], [8.07, 8.73, 10.52], [3.86, 7.0, 0.43], [7.42, 6.23, 8.86], [9.82, 3.71, 8.32], [2.24, 7.58, 5.4], [1.5, 9.96, 4.32], [7.16, 8.94, 2.41], [10.25, 7.94, 4.68], [7.53, 3.83, 1.69], [1.33, 2.22, 7.73], [5.85, 3.48, 4.21], [4.9, 9.57, 3.65], [2.98, 3.78, 5.29], [4.88, 4.76, 8.95], [2.74, 8.93, 2.16], [5.14, 10.02, 0.46], [7.02, 1.26, 2.73], [5.15, 2.05, 10.1], [7.77, 0.6, 10.5], [9.38, 6.45, 0.12], [4.96, 6.3, 6.42], [5.48, 0.02, 8.32], [4.27, 2.58, 7.36], [7.21, 5.82, 4.71], [0.02, 4.99, 5.62], [9.63, 0.95, 7.47], [10.36, 3.76, 0.09], [2.62, 10.34, 9.58], [7.38, 3.19, 9.72]], "Sn": [[0.58, 2.26, 1.15], [2.7, 1.88, 6.28], [9.04, 9.07, 5.96], [8.34, 7.59, 1.52], [3.18, 10.65, 3.12], [6.54, 9.85, 9.79], [3.84, 9.37, 8.28], [3.14, 5.57, 1.69], [6.92, 10.35, 3.82]]}}, "density": {"method": "The volume that VASP's r²SCAN+rVV10 gave after the learned potential's quench.", "known_error": "It was 4% from the measured density (root mean square) in 45 oxide glasses and dense films.", "g_per_cm3": 6.78}, "thermal_conductivity": {"method": "Calculated by the harmonic theory of Allen and Feldman, in r²SCAN+rVV10 without spin, by our plane-wave PAW DFT code. That relaxed the cell's atoms again at its volume, to 0.003 eV/Å, and found its force constants by perturbation theory, at 500 eV and Γ. They were interpolated to 4×4×4 wavevectors, with the long-ranged forces of the Born charges. A mode's diffusivity sums its couplings to the others by the heat flux, and we gave that sum's delta function a Gaussian's standard deviation of 1.1 meV, which is four spacings of the lower half of the modes. The modes have Bose–Einstein statistics, and the structure is frozen at every temperature. Anharmonicity, the long free paths of sound waves, any electrons' heat and a film's interfaces are left out.", "known_error": "It usually reads low, and it failed its check on films. For about 55 bulk oxide glasses at room temperature, it gave a median 0.8 of the measured value, and 0.65 to 1.1 for eight in ten. About a quarter of those were measured as diffusivities, which we multiplied by our own heat capacities. For 19 oxide and nitride films the median was 0.8 too, but that range was 0.5 to 1.6, and it predicted the changes between one laboratory's films no better than assuming none. In–Zn and In–Ga–Zn oxides read 0.45 to 0.75, and no oxide of Hf or Zr could be checked. Other temperatures are nearly unchecked, and the cold values can be much lower still, as Si₃N₄'s was at 100 K.", "at_300_k_w_per_m_k": 0.811, "along_x_y_and_z_at_300_k_w_per_m_k": [0.816, 0.786, 0.832], "by_temperature_w_per_m_k": {"100 K": 0.449, "150 K": 0.594, "200 K": 0.695, "250 K": 0.764, "300 K": 0.811, "400 K": 0.868, "500 K": 0.899, "600 K": 0.917}}, "dielectric_response": {"method": "Perturbation theory in r²SCAN+rVV10 by our DFT code, on a shifted 2×2×2 mesh, with the ions' part from the harmonic modes at Γ. One soft mode can dominate that part in a cell.", "known_error": "These weren't themselves checked against measurements. In 356 oxide cells both constants were a median 2% above those of a method in VASP, whose static constant erred by about 25% against measured oxides. That one was 1.6 to 1.8 times too high for five of nine films with much La or Zr, and only 0.4 to 0.6 of the four highest measured constants, those of Nb₂O₅, SrTa₂O₆, LaLuO₃ and a bismuth borate.", "electronic_dielectric_constant": 4.43, "static_dielectric_constant": 17.4, "mean_born_charges_e": {"Ga": 3.04, "In": 3.29, "O": -2.13, "Sn": 4.1}}, "notes_on_the_results": {"remarks": ["1 of the 6 melts showed Bragg peaks at first, and ended amorphous only when cooled again, faster."]}, "run_times": ["r²SCAN+rVV10 relaxation, perturbation theory with a field and Allen–Feldman sums in our DFT code (97 atoms): 615 s on 16 vCPUs (AMD EPYC)."]}